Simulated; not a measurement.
{"formula": "Rb2Cd2Po2S", "space_group": "C2/m", "property": "effective masses", "method": {"name": "r²SCAN+rVV10 without spin–orbit coupling or phonons, as the bare bands' conductivity masses, averaged over each edge's carriers at 300 K", "program": "The DFT code and BoltzTraP2 26.3.1", "known_error": "Without spin–orbit coupling, masses in compounds of Tl, Pb, Bi, Po or At can be far off, and in our tests on two lead chalcogenides were about four times the measured ones or more."}, "notes": ["A carrier's mass is the harmonic mean over directions.", "The distance to the next band is the least at one k-point, among the states within 0.1 eV of the edge.", "Spin–orbit coupling on its heavy atoms can change the masses markedly.", "The remaining notes are on the crystal's structure and ground state.", "Nearly all the compounds of Po from which the hull is built are copies of like elements' compounds, so a missing competing phase is likelier than usual.", "Without spin–orbit coupling, the gap in r²SCAN+rVV10 of a compound of Pb, Bi or Po can be far wider than the real one, as it is in PbTe and Bi₂Te₃.", "With spin–orbit coupling a gap in r²SCAN+rVV10 is usually too narrow, so it needn't be nearer the real one than the gap without."], "structure": {"cell": {"a": 14.61, "b": 4.665, "c": 8.612, "beta": 121.38}, "sites": [["Rb", "4i", 0.4483, 0, 0.7005], ["Cd", "4i", 0.189, 0, 0.0748], ["Po", "4i", 0.1825, 0, 0.7184], ["S", "2a", 0, 0, 0]], "relaxed_in": "r²SCAN+rVV10", "starting_structure": "a guess, made by putting other elements into another crystal's structure, with its cell estimated from like compounds, by learned potentials and a fit to DFT's volumes"}, "values": {"electron_mass_mₑ": 0.17, "electron_masses_by_direction_mₑ": {"along b": 0.14, "normal to the bc plane": 0.16, "along c": 0.23}, "electron_density_of_states_mass_mₑ": 0.16, "effective_density_of_conduction_states_at_300_K_per_cm3": 1.7e+18, "conduction_bottom_at": "Γ", "distance_to_the_next_conduction_band_eV": 1.11, "hole_mass_mₑ": 0.66, "hole_masses_by_direction_mₑ": {"along b": 0.24, "at 11° from c": 3.2, "at 11° from the normal to the bc plane": 6.0}, "hole_density_of_states_mass_mₑ": 1.8, "effective_density_of_valence_states_at_300_K_per_cm3": 6.1e+19, "valence_top_at": "Γ", "distance_to_the_next_valence_band_eV": 0.04}, "ground_state": {"method": "r²SCAN+rVV10", "program": "dft", "energy_above_hull_meV_per_atom": 0, "magnetic_order": "none"}, "run_times": {"this_property": ["r²SCAN+rVV10 single point with band energies, 2 runs (7 atoms, 45 k-points): 18 s (bands at 1 k-point) and 33 s (bands at 64 k-points) on 4 vCPUs (Intel Xeon).", "r²SCAN+rVV10 single point with band energies, 5 runs (7 atoms, 45 k-points): from 6 s (bands at 91 k-points) to 24 s (bands at 259 k-points) on 16 vCPUs, summing to 71 s.", "BoltzTraP2, band interpolation and Boltzmann transport (7 atoms, 4 bands, 670 irreducible k-points): 23 s on 4 vCPUs (AMD EPYC).", "Together these used 24 vCPU-minutes."]}}